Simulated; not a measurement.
{"formula": "Pt2SnTe3", "space_group": "P-3m1", "property": "relaxed structure and formation energy", "method": {"name": "r²SCAN+rVV10", "program": "our DFT code"}, "notes": ["A learned potential took the relaxation's first steps, and DFT finished it. No distortion of lower symmetry was looked for, except any that an order of spins or orbitals brings, so the crystal may be unstable against one.", "The values with spin–orbit coupling rest on a further run, with no atom moved. All the others leave it out. In our tests on six compounds, our DFT code and VASP differed by 0.01 eV per atom on average in the coupling's effect on the formation energy.", "The hull is built from a list of measured and predicted phases of these elements, in the same method. Most of those were relaxed by a learned potential and then loosely by DFT, which in a few left the potential's cell as it was.", "In our tests the cohesive energies of 22 transition metals missed by 0.4 eV per atom on average, and a compound carries its elements' errors in proportion.", "The states at the Fermi level are averaged over about 0.1 eV.", "A label such as Pt1 counts that element's sites, in the structure's order.", "The formation energy is relative to fcc Pt, grey Sn and trigonal Te.", "Our list of phases has no other structure of this formula, so none was compared."], "structure": {"cell": {"a": 8.001, "c": 5.321}, "sites": [["Pt", "1a", 0, 0, 0], ["Pt", "3e", 0.5, 0, 0], ["Sn", "2d", "1/3", "2/3", 0.2872], ["Te", "6i", 0.171, 0.829, 0.7443]], "relaxed_in": "r²SCAN+rVV10", "before_relaxation": {"source": "a calculated one from the Alexandria database", "space_group": "P-3m1", "cell": {"a": 8.084, "c": 5.437}, "sites": [["Pt", "1a", 0, 0, 0], ["Pt", "3e", 0.5, 0, 0], ["Sn", "2d", "1/3", "2/3", 0.286], ["Te", "6i", 0.1708, 0.8292, 0.7486]]}}, "values": {"formation_energy_eV_per_atom": -0.426, "energy_above_hull_meV_per_atom": 77, "cohesive_energy_eV_per_atom": 4.3, "band_gap_eV": 0.0, "states_at_fermi_level_per_eV_per_atom": 0.4, "unenhanced_sommerfeld_coefficient_mJ_per_K2_per_mol_of_atoms": 0.95, "density_g_per_cm3": 10.04, "volume_Å3_per_atom": 24.59, "magnetic_order": "none", "formation_energy_with_spin_orbit_eV_per_atom": -0.4, "band_gap_with_spin_orbit_eV": 0.0, "states_at_fermi_level_with_spin_orbit_per_eV_per_atom": 0.39, "dimensions_of_bonding": 3, "is_polar": false, "nearest_neighbours_Å": {"Pt–Te": 2.66, "Pt–Sn": 2.77}, "neighbours": {"Pt1": "6 Te at 2.73 Å [PtTe₆ octahedron, angles 83 to 97°]", "Pt2": "4 Te at 2.66 Å and 2 Sn at 2.77 Å", "Sn": "3 Pt at 2.77 Å and 3 Te at 3.31 Å [3 more Te at 3.66 Å]", "Te": "3 Pt (2 at 2.66 and 1 at 2.73 Å) and 1 Sn at 3.31 Å"}, "lowest_mixture_of_other_formulas": [{"formula": "PtTe2", "space_group": "P-3m1", "share_of_atoms": 0.5, "formation_energy_eV_per_atom": -0.427, "structure_is_from": "the Materials Project"}, {"formula": "PtSnTe", "space_group": "Pbca", "share_of_atoms": 0.5, "formation_energy_eV_per_atom": -0.578, "structure_is_by_analogy": true}], "energy_above_that_mixture_meV_per_atom": 77}, "notes_on_the_results": {"notes": ["Through its 6 Te, Pt1 shares edges with 6 Pt, and corners with 6 Sn. Through its 4 Te, Pt2 shares edges with 2 Pt and 2 Sn, and corners with 4 Pt (Pt–Te–Pt 98°). Through its 3 Te, Sn shares edges with 3 Pt, and corners with 3 Pt.", "No lower state came from starting with parallel spins."], "on_the_method": {"known_error": "On compounds with a large volume per atom in our tests, it missed measured formation enthalpies by 0.06 eV per atom and volumes by 1.7% on average. Its competing phases and elements may have used any of our builds. Put on one zero, their energies agreed within 0.13 meV per atom in nine of ten, but about one magnetic run in fifty ended in another state."}}, "run_times": {"relaxation_and_ground_state": ["The learned potential PET-MAD, first guess at the structure, which DFT may not use (12 atoms): 10 s on 4 vCPUs (AMD EPYC).", "Our DFT code, r²SCAN+rVV10 single point, 2 runs (12 atoms): 17 s (36 k-points, spin-polarised) and 19 s (144 k-points, light settings) on 4 vCPUs (Intel Xeon).", "Our DFT code, r²SCAN+rVV10 single point, 2 runs (12 atoms, 144 k-points, spin-polarised, light settings): 9 to 10 s each on 16 vCPUs (AMD EPYC).", "Our DFT code, r²SCAN+rVV10 relaxation, 2 runs (12 atoms): 12 s (288 k-points, 4 steps) and 16 s (175 k-points, 7 steps) on 16 vCPUs (AMD EPYC).", "Our DFT code, r²SCAN+rVV10 single point with band energies (12 atoms, 180 k-points, bands at 123 k-points): 13 s on 16 vCPUs (AMD EPYC).", "Our DFT code, r²SCAN+rVV10 single point with density of states (12 atoms, 72 k-points, 576-point k-mesh for the density of states): 10 s on 16 vCPUs (AMD EPYC).", "Our DFT code, r²SCAN+rVV10+SOC single point with density of states (12 atoms, 72 k-points, 576-point k-mesh for the density of states): 25 s on 16 vCPUs (AMD EPYC).", "Together these used 28 vCPU-minutes."]}}